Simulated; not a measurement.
{"material": "amorphous Sb₃₅Ge₇S₅₀Se₈", "nominal_atomic_percent": {"Ge": 7.0, "S": 50.0, "Sb": 35.0, "Se": 8.0}, "how_its_cells_were_made": "A learned potential (a NEP) cooled 6 melts of about 100 atoms (starting temperature 1200 K) at 0.7 K/ps, under 0.3 GPa, and another, PET-MAD, annealed them. VASP, in r²SCAN+rVV10 without spin, then relaxed each glass's atoms and volume at 0 K. The melts were cooled under a load, which was chosen to bring six trial glasses near their measured densities. So fast a quench leaves more disorder than a real glass has, and the composition may really crystallise or unmix.", "cell": "Number 5 of 6. One cell's values scatter about the glass's.", "atoms_in_the_cell": {"Ge": 7, "S": 49, "Sb": 34, "Se": 8}, "structure": {"method": "A learned potential's quench, last relaxed in r²SCAN+rVV10 by our DFT code.", "cubic_cell_side_angstrom": 14.059, "positions_angstrom": {"Ge": [[1.4, 0.62, 13.48], [10.76, 2.13, 7.86], [8.84, 6.56, 4.11], [6.45, 6.05, 6.72], [8.76, 11.37, 8.84], [3.3, 13.29, 7.85], [10.81, 0.33, 1.63]], "S": [[13.51, 5.58, 13.46], [8.49, 12.92, 7.32], [8.28, 5.25, 7.65], [1.1, 12.81, 7.8], [2.55, 5.25, 3.27], [6.39, 12.74, 13.77], [2.69, 8.91, 4.48], [4.24, 11.73, 9.15], [9.65, 10.27, 5.22], [12.02, 13.85, 12.25], [11.76, 2.36, 2.54], [13.69, 2.78, 10.6], [0.34, 13.56, 1.06], [13.71, 10.79, 12.62], [3.59, 11.9, 2.54], [13.26, 10.46, 5.87], [10.04, 9.59, 11.35], [11.45, 4.26, 8.03], [5.0, 4.4, 6.32], [2.68, 8.63, 0.71], [12.01, 8.42, 0.42], [7.17, 5.77, 13.87], [12.44, 5.81, 2.94], [6.84, 7.19, 4.82], [13.85, 3.45, 5.05], [8.52, 0.67, 1.56], [0.18, 6.17, 9.74], [1.55, 13.85, 11.42], [5.03, 7.52, 7.63], [9.49, 11.73, 13.85], [9.95, 3.18, 13.63], [12.3, 0.55, 8.34], [2.71, 1.97, 4.79], [9.19, 1.7, 9.38], [0.43, 2.56, 13.82], [10.33, 6.42, 11.96], [7.95, 9.37, 8.13], [2.14, 9.44, 7.69], [8.87, 4.47, 3.29], [10.34, 6.75, 5.75], [6.57, 2.6, 12.37], [4.04, 13.05, 5.74], [3.51, 0.37, 0.12], [7.62, 12.08, 10.62], [6.99, 12.76, 4.07], [0.16, 10.48, 2.54], [9.39, 7.94, 2.47], [10.76, 12.89, 3.38], [7.22, 7.17, 10.75]], "Sb": [[7.6, 3.69, 9.71], [9.44, 7.76, 9.81], [0.2, 1.86, 3.18], [4.56, 13.38, 12.18], [5.82, 11.33, 5.69], [6.64, 2.59, 5.74], [8.46, 13.93, 13.26], [1.32, 11.25, 4.65], [13.85, 8.87, 7.65], [2.68, 6.28, 8.87], [10.32, 3.99, 11.35], [12.07, 7.87, 4.36], [10.73, 12.23, 6.35], [2.36, 10.35, 10.04], [0.98, 4.24, 12.04], [4.84, 1.77, 3.59], [12.35, 12.35, 0.09], [4.71, 9.91, 3.33], [7.67, 3.4, 0.44], [6.16, 1.22, 8.24], [2.15, 4.31, 5.48], [13.55, 12.49, 10.86], [1.18, 8.17, 2.54], [7.96, 10.39, 12.43], [12.63, 7.53, 12.28], [4.85, 4.58, 2.62], [5.87, 8.84, 9.56], [0.3, 0.91, 6.95], [2.23, 11.1, 0.55], [13.89, 4.07, 8.56], [5.35, 4.85, 12.54], [8.85, 11.35, 3.17], [11.0, 3.79, 4.54], [10.84, 6.35, 1.14]], "Se": [[4.01, 10.85, 12.53], [11.07, 10.95, 8.66], [3.69, 4.17, 0.32], [3.3, 7.74, 10.81], [13.63, 13.84, 4.68], [3.56, 1.46, 8.59], [13.96, 6.88, 5.94], [9.99, 1.59, 5.71]]}}, "density": {"method": "The volume that VASP's r²SCAN+rVV10 gave after the learned potential's quench.", "known_error": "It was about 4% under the measured density in 32 chalcogenide glasses and films.", "g_per_cm3": 4.09}, "thermal_conductivity": {"method": "Calculated by the harmonic theory of Allen and Feldman, in r²SCAN+rVV10 without spin, by our plane-wave PAW DFT code. That relaxed the cell's atoms again at its volume, to 0.003 eV/Å, and found its force constants by perturbation theory, at 300 eV and Γ. They were interpolated to 4×4×4 wavevectors, with the long-ranged forces of the Born charges. A mode's diffusivity sums its couplings to the others by the heat flux, and we gave that sum's delta function a Gaussian's standard deviation of 0.48 meV, which is four spacings of the lower half of the modes. The modes have Bose–Einstein statistics, and the structure is frozen at every temperature. Anharmonicity, the long free paths of sound waves, any electrons' heat and a film's interfaces are left out.", "known_error": "It usually reads low, and it failed its check on changes. For about 35 chalcogenide glasses and films at room temperature, it gave a median of about 0.75 of the measured value, and 0.6 to 1.15 for eight in ten. Most bulk selenides read about 0.7, as did Ge₂Sb₂Te₅, the best-measured film, while one laboratory's films and two Te-rich glasses mostly read high. It followed the changes among bulk Ge–Ga–Se glasses, but among like tellurides it did worse than assuming none. Other temperatures are unchecked, and many such glasses soften or crystallise below 600 K.", "at_300_k_w_per_m_k": 0.177, "along_x_y_and_z_at_300_k_w_per_m_k": [0.19, 0.161, 0.179], "by_temperature_w_per_m_k": {"100 K": 0.148, "150 K": 0.163, "200 K": 0.17, "250 K": 0.174, "300 K": 0.177, "400 K": 0.179, "500 K": 0.18, "600 K": 0.181}}, "dielectric_response": {"method": "Perturbation theory in r²SCAN+rVV10 by our DFT code, on one shifted k-point, with the ions' part from the harmonic modes at Γ. One soft mode can dominate that part in a cell.", "known_error": "These weren't checked against measurements, and defect levels in a quenched cell's gap can inflate them. In 99 chalcogenide cells the electronic constant was a median 6% above that of a method in VASP, and the static one 9%. In this cell, the program warned that the k-points may be too few for this response.", "electronic_dielectric_constant": 9.22, "static_dielectric_constant": 21.1, "mean_born_charges_e": {"Ge": 2.96, "S": -1.98, "Sb": 2.63, "Se": -1.6}}, "run_times": ["r²SCAN+rVV10 relaxation, perturbation theory with a field and Allen–Feldman sums in our DFT code (98 atoms): 674 s on 16 vCPUs (AMD EPYC)."]}